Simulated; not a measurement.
{"formula": "NaTlCO3", "space_group": "C2/m", "property": "effective masses", "method": {"name": "r²SCAN without spin–orbit coupling or phonons, as the bare bands' conductivity masses, averaged over each edge's carriers at 300 K", "program": "The DFT code and BoltzTraP2 26.3.1", "known_error": "Without spin–orbit coupling, masses in compounds of Tl, Pb, Bi, Po or At can be far off, and in our tests on two lead chalcogenides were about four times the measured ones or more."}, "notes": ["A carrier's mass is the harmonic mean over directions.", "The distance to the next band is the least at one k-point, among the states within 0.1 eV of the edge.", "Spin–orbit coupling on its heavy atoms can change the masses markedly.", "Values are capped at 50 mₑ. A heavier mass is only rough, and the interpolation's noise can make it far too light.", "Coordinates of k are in the reciprocal axes of the conventional cell.", "The remaining notes are on the crystal's structure and ground state.", "The gap in r²SCAN is typically 20 to 30% too narrow, by our tests.", "With spin–orbit coupling a gap in r²SCAN is usually too narrow, so it needn't be nearer the real one than the gap without."], "structure": {"cell": {"a": 10.889, "b": 5.606, "c": 6.404, "beta": 120.01}, "sites": [["Na", "4i", 0.1629, 0, 0.2941], ["Tl", "4i", 0.4555, 0, 0.2125], ["C", "4i", 0.1483, 0, 0.7288], ["O", "4i", 0.0899, 0, 0.8609], ["O", "8j", 0.178, 0.1982, 0.6604]], "relaxed_in": "r²SCAN", "starting_structure": "a calculated one, made by putting other elements into a structure from the Materials Project or the Crystallography Open Database and relaxing it with the learned potential PET-OMat"}, "values": {"electron_mass_mₑ": 0.47, "electron_masses_by_direction_mₑ": {"at 15° from the normal to the ab plane": 0.23, "along b": 0.6, "at 15° from a": 1.9}, "electron_density_of_states_mass_mₑ": 0.65, "effective_density_of_conduction_states_at_300_K_per_cm3": 1.3e+19, "conduction_bottom_at": "zone-boundary point k = (1, 0, 0)", "distance_to_the_next_conduction_band_eV": 1.34, "hole_mass_mₑ": 1.2, "hole_masses_by_direction_mₑ": {"along b": 0.44, "along c": 3.6, "normal to the bc plane": "over 50"}, "hole_density_of_states_mass_mₑ": 4.9, "effective_density_of_valence_states_at_300_K_per_cm3": 2.7e+20, "valence_top_at": "zone-boundary point k = (0.5, 0.5, −0.5)", "distance_to_the_next_valence_band_eV": 0.43}, "ground_state": {"method": "r²SCAN", "program": "dft", "energy_above_hull_meV_per_atom": 21, "magnetic_order": "none"}, "notes_on_the_results": {"notes": ["Holes, whose edge lies at the zone-boundary point k = (0.5, 0.5, −0.5): 0.44 mₑ along b, 3.65 along c and 120 normal to the bc plane, with a harmonic mean of 1.17. Their density-of-states mass, with all bands and valleys, is 4.92 mₑ. At the edge's own wavevector, the next band lies 0.60 eV lower. Among the states within 0.1 eV of the edge, that vertical distance falls to about 0.43 eV."]}, "run_times": {"this_property": ["r²SCAN single point with band energies (12 atoms, 48 k-points, bands at 95 k-points): 17 s on 4 vCPUs (Intel Xeon).", "r²SCAN single point with band energies, 4 runs (12 atoms, 48 k-points): from 11 s (bands at 320 k-points) to 16 s (bands at 265 k-points) on 16 vCPUs (Intel Xeon), summing to 55 s.", "BoltzTraP2, band interpolation and Boltzmann transport (12 atoms, 3 bands, 611 irreducible k-points): 12 s on 4 vCPUs (AMD EPYC).", "Together these used 17 vCPU-minutes."]}}